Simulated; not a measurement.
{"formula": "InGa3N4", "space_group": "P-43m", "property": "point defect", "of": {"defect": "O on N's site"}, "method": {"name": "r²SCAN supercell at one k-point, searched from several starting structures in PBEsol, relaxed in VASP, given its energies by single points in our DFT code, corrected for its size, and set against HSE06's band edges", "program": "VASP 6.6.1 for the supercells' structures, with our DFT code for their energies, our DFT code for the band edges and the permittivity, and pydefect 0.10.1 for the correction", "known_error": "Twenty donors' levels were 0.15 eV from measured ones on average, but the seven deeper than 0.1 eV were 0.4 off and the worst 1.4; formation energies were 0.5 eV off for Schottky and Frenkel pairs, nearly all in halides, and a like calculation of neutral oxygen vacancies was 0.8 eV off. All those tests but the oxygen vacancies' had VASP's energies for the supercells, and not our DFT code's. The cells weren't relaxed again in our DFT code, which would usually change the energies only slightly."}, "notes": ["Charges from +1 to −1 were calculated, in a supercell of 72 atoms whose images lie 10.3 Å apart. There, at one mean-value k-point, away from Γ, VASP relaxed eleven defect structures with PBEsol, and then, with r²SCAN, the best at each charge that the defect held. A relaxation stops, often at its first step in the second functional, once it is predicted to gain under 4 meV more in the first or 8 meV in the second, and that gain is counted. One that runs out of steps may have up to 50 meV left. The size correction (after Kumagai and Oba) uses a static permittivity of 11.0.", "Only the nearest neighbours are listed, so longer bonds may be left out.", "The remaining notes are on the crystal's structure and ground state.", "The gap in r²SCAN is typically 20 to 30% too narrow, by our tests."], "caution": "Some of these results are doubtful; see the notes after them.", "values": {"host_band_gap_eV": 2.14, "stable_charges": [1, 0], "transition_levels": [{"charges": "+1/0", "above_valence_band_eV": 2.13, "below_conduction_band_eV": 0.02, "kind": "shallow donor"}], "formation_energy_with_fermi_level_at_valence_band_top_eV": {"+1": -1.25, "0": 0.88}, "formation_energy_with_fermi_level_in_mid_gap_eV": -0.18, "growth_for_these_energies": {"chemical_potentials_from_elements_at_0_K_eV": {"O": -3.09, "N": -0.2}, "in_equilibrium_with": ["the phases into which the crystal would decompose, in its place", "elemental In", "solid InN from the Materials Project", "solid InO from Alexandria"]}}, "structure": {"cell": {"a": 4.623}, "sites": [["In", "1a", 0, 0, 0], ["Ga", "3c", 0, 0.5, 0.5], ["N", "4e", 0.2645, 0.2645, 0.2645]], "relaxed_in": "r²SCAN", "starting_structure": "a calculated one from the Alexandria database"}, "ground_state": {"method": "r²SCAN", "program": "our DFT code", "energy_above_hull_meV_per_atom": 55, "magnetic_order": "none"}, "notes_on_the_results": {"notes": ["Aligned by the mean electrostatic potential, HSE06's valence-band top lies 0.53 eV below r²SCAN's, and its conduction-band bottom 0.24 eV above r²SCAN's, whose gap is 1.37 eV with the supercell's settings. Unless it is said below, a deep level stays put while those edges move, so its depth changes by that edge's shift.", "The formation energies and levels are from single points in our DFT code with r²SCAN, at the same k-point, on the structures that VASP relaxed: the perfect cell's and the defect's at charges of +1 and −1. The elements' energies are our DFT code's too, as the chemical potentials are. The structures, the spins, the orbitals that decide which states count and the band masses are VASP's. So are r²SCAN's own gap and band edges above.", "The level (+1/0) is shallow: no deeper state of its electron was found by a search that began in PBEsol, and a hydrogen-like model with a calculated band mass of 0.14 free-electron masses binds it by roughly 0.016 eV.", "At a charge of +1, it has 3 Ga at 2.05 Å and 1 In at 2.18 Å, where N had 3 Ga at 1.97 Å and 1 In at 2.12 Å.", "By these energies the crystal can't form from N₂ at 1000 K and 1 bar (−1.03 eV for N), so, of the growths that its competing phases allow, the one that needs the least of that gas is taken, whether or not it is the best. These energies put the crystal 55 meV per atom above its competing phases of other formulas, so it is taken as level with them, which narrows the chemical potentials' range or fixes them.", "At a charge of −1 the extra electrons spread widely from each of the search's usual starting structures that settled in PBEsol, whose conduction band lies too low. So four distorted starting structures were relaxed again at a k-point where that band lies 0.93 eV higher. The lowest structure that kept those electrons localised was relaxed in r²SCAN at the usual k-point, and kept them there too.", "With the Fermi level at the valence-band top, the formation energy is 5.03 eV at a charge of −1. By these runs that charge is never stable, and in a larger cell the defect may not keep it.", "With the Fermi level less than 1.25 eV above the valence-band top its energy is below zero, so it would form until it had pushed the Fermi level back. No growth is in equilibrium with so unstable a crystal. Its own atoms' chemical potentials are on average 0.05 eV higher than those that are used, and one element's may be many times that, which would shift the formation energies, but not the levels."]}, "run_times": {"this_property": ["Our DFT code, r²SCAN single point, 4 runs: from 5 s (8 atoms, 5×5×5 k-mesh) to 52 s (72 atoms, 1 k-point, charged cell) on 4 vCPUs (Intel Xeon), summing to 2.2 min.", "Our DFT code, HSE06 single point (8 atoms, 128 k-points): 11 s on 16 vCPUs (AMD EPYC).", "Our DFT code, r²SCAN single point with band energies (8 atoms, 256 k-points, bands at 4 k-points): 3 s on 4 vCPUs (Intel Xeon 6975P-C).", "Our DFT code, r²SCAN DFPT Γ-point phonons, permittivity and Born charges with their ground state (8 atoms, 256 k-points, further k-points of its own for the field's response): 55 s on 4 vCPUs (Intel Xeon 6975P-C).", "pydefect, finite-size charge corrections, 11 runs: 2 to 3 s each on 4 vCPUs (AMD EPYC), summing to 24 s.", "Its runs, timed or not, include those on the perfect crystal, and any on an element, but not those behind its hull of competing phases."]}}